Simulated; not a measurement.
{"formula": "SrPt2InSb", "space_group": "P2_1/m", "property": "Bader charges", "method": {"name": "r²SCAN, with Bader's analysis of the density", "program": "our DFT code", "known_error": "In our tests on over 100 crystals, our DFT code's and VASP's mean charges of an element differed by 0.01 e in the median, and by about 0.3 e at most, in perchlorates, where our DFT code's match a calculation with all the electrons."}, "notes": ["Sites are numbered by element in the order of the structure's list, and are given only where an element's atoms differ by 0.05 e or more.", "A Bader charge is not an oxidation state: in a salt it's usually smaller, and in an alloy it also counts how the atoms share the space.", "Our own script averages the atoms' charges, and gives any maximum of the density on a bond between two like atoms of a non-metal or metalloid to those atoms.", "Electrons between the atoms, as in an electride, count as an atom's unless the density has a maximum there.", "The values leave out spin–orbit coupling."], "structure": {"cell": {"a": 4.73, "b": 4.566, "c": 10.745, "beta": 92.19}, "sites": [["Sr", "2e", 0.2365, 0.25, 0.2431], ["Pt", "2e", 0.2652, 0.25, 0.6357], ["Pt", "2e", 0.8154, 0.25, 0.0035], ["In", "2e", 0.7543, 0.25, 0.5039], ["Sb", "2e", 0.3013, 0.25, 0.8791]], "relaxed_in": "r²SCAN", "starting_structure": "a calculated one from the Open Quantum Materials Database"}, "values": {"mean_charges_e": {"Sr": 1.45, "Pt": -1.15, "In": 0.47, "Sb": 0.38}, "charges_of_unlike_sites_e": {"Pt1": -1.4, "Pt2": -0.9}, "mean_basin_volumes_Å3": {"Sr": 19.1, "Pt": 26.6, "In": 20.9, "Sb": 22.7}}, "ground_state": {"method": "r²SCAN", "program": "our DFT code", "energy_above_hull_meV_per_atom": 35, "magnetic_order": "none"}, "run_times": {"this_property": ["Our DFT code, r²SCAN single point with Bader charges (10 atoms, 384 k-points): 16 s on 16 vCPUs (AMD EPYC)."]}}